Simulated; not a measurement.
{"formula": "SrBi2O6", "space_group": "P-31m", "property": "point defect", "of": {"defect": "Cr on Bi's site"}, "method": {"name": "r²SCAN supercell at one k-point, searched from several starting structures in PBEsol, corrected for its size, and set against HSE06's band edges", "program": "VASP 6.6.1, with our DFT code for the band edges and the permittivity, and pydefect 0.10.1 for the correction", "known_error": "Twenty-nine levels of Ti to Cu, nearly all in tetrahedral semiconductors, were 0.2 eV from measured ones on average, but both in gaps of over 3.5 eV were 0.8 too high; formation energies were 0.5 eV off for Schottky and Frenkel pairs, nearly all in halides, and a like calculation of neutral oxygen vacancies was 0.8 eV off."}, "notes": ["Charges from +1 to −1 were calculated, in a supercell of 54 atoms whose images lie 9.6 Å apart. There, at one mean-value k-point, away from Γ, VASP relaxed twelve defect structures with PBEsol, and then, with r²SCAN, the best at each charge that the defect held. A relaxation stops, often at its first step in the second functional, once it is predicted to gain under 4 meV more in the first or 8 meV in the second, and that gain is counted. One that runs out of steps may have up to 50 meV left. The size correction (after Kumagai and Oba) uses a static permittivity of 7.7 to 12.4 by axis.", "Where Cr has a partly filled d or f shell, its levels are less sure, since r²SCAN misplaces such a shell.", "The remaining notes are on the crystal's structure and ground state.", "The gap in r²SCAN is typically 20 to 30% too narrow, by our tests."], "caution": "Some of these results are doubtful; see the notes after them.", "values": {"host_band_gap_eV": 2.77, "stable_charges": [1, 0, -1], "transition_levels": [{"charges": "+1/0", "above_valence_band_eV": 1.59, "below_conduction_band_eV": 1.18}, {"charges": "0/-1", "above_valence_band_eV": 2.64, "below_conduction_band_eV": 0.13}], "formation_energy_with_fermi_level_at_valence_band_top_eV": {"+1": 0.69, "0": 2.27, "-1": 4.92}, "formation_energy_with_fermi_level_in_mid_gap_eV": 2.07, "growth_for_these_energies": {"chemical_potentials_from_elements_at_0_K_eV": {"Cr": -8.3, "Bi": -3.3}, "in_equilibrium_with": ["the phases into which the crystal would decompose, in its place", "solid BiO₂ from the Materials Project", "solid Sr₂Bi₂O₇ (structure by analogy)", "solid SrCrO₄ from the Materials Project"]}, "unpaired_electrons": {"+1": 0, "0": 1, "-1": 2}, "capture_of_a_carrier": {"charge_before": 0, "captures": "hole", "zero_phonon_line_eV": 1.59, "relaxation_energy_eV": 0.65, "mean_phonon_energy_meV": 49, "huang_rhys_factor": 13.4, "classical_barrier_to_nonradiative_capture_eV": 0.33, "emission_peak_if_radiative_eV": 0.93, "emission_width_at_300_K_eV": 0.49}}, "structure": {"cell": {"a": 5.571, "c": 5.369}, "sites": [["Sr", "1a", 0, 0, 0], ["Bi", "2d", "1/3", "2/3", 0.5], ["O", "6k", 0.3706, 0, 0.2831]], "relaxed_in": "r²SCAN", "starting_structure": "a measured one from the Crystallography Open Database"}, "ground_state": {"method": "r²SCAN", "program": "our DFT code", "energy_above_hull_meV_per_atom": 21, "magnetic_order": "none"}, "notes_on_the_results": {"notes": ["Aligned by the mean electrostatic potential, HSE06's valence-band top lies 0.83 eV below r²SCAN's, and its conduction-band bottom 0.21 eV above r²SCAN's, whose gap is 1.73 eV with the supercell's settings. These values leave out spin–orbit coupling, which widens the ground state's gap by 0.04 eV. Unless it is said below, a deep level stays put while those edges move, so its depth changes by that edge's shift.", "At a charge of +1, it has 6 O at 1.84 Å, where Bi had 6 O at 2.11 Å. At a charge of 0, with one unpaired electron and 68% of the atoms' spin on one Cr, it has 6 O at 1.79 to 2.04 Å, where Bi had 6 O at 2.11 Å. At a charge of −1, with two unpaired electrons and 83% of the atoms' spin on one Cr, it has 6 O at 1.86 to 2.02 Å, where Bi had 6 O at 2.11 Å.", "By these energies the crystal can't form from O₂ at 1000 K and 1 bar (−1.10 eV for O), so, of the growths that its competing phases allow, the one that needs the least of that gas is taken, whether or not it is the best. These energies put the crystal 20 meV per atom above its competing phases of other formulas, which is within the functional's error, so it is taken as level with them, which narrows the chemical potentials' range or fixes them.", "At a charge of 0 the defect can capture a hole from the valence-band top, which frees 1.59 eV. The atoms then move, by 3.5 amu^½ Å in mass-weighted distance, and give 0.65 eV to phonons, so the emission peaks at 0.93 eV. Of that relaxation, 0.28 eV is the correction for the cell's size, mostly for the ions' polarisation beyond it. The motion and its forces are only those within the cell. By the forces that set off that motion, the phonons' mean energy is 49 meV, and so the Huang–Rhys factor is 13. That makes the band 0.42 eV wide at half its height in the cold, and 0.49 eV at 300 K. The two states' parabolas cross 0.33 eV up, which is the classical barrier to capture without light. Any error in HSE06's gap passes into these energies. Stiff modes rule the phonons' mean energy, so the Huang–Rhys factor is a lower bound. This isn't the light of a transition within Cr's own d or f shells, which wasn't calculated. The hole is taken from its band's edge, though by this method it first traps itself in this crystal, by 0.58 eV, which would lower the zero-phonon line by as much. In our tests in GaN, this method's emission peaks were 0.15 to 0.9 eV too low.", "The level (0/−1) lies inside r²SCAN's own conduction band, and would leave the gap if it moved with that edge to HSE06's. Only the nearest neighbours are listed, so longer bonds may be left out. In such a compound of Bi, HSE06's gap may be too wide as well as too narrow, and the levels' depths err with it. The edges' error also passes into the formation energies of charged states, and of those with a shallow or localised carrier.", "The remaining notes are on the crystal's structure and ground state.", "Learned potentials relaxed some other structures of this formula and put them higher, and DFT didn't calculate them, so one may still be lower."]}, "run_times": {"this_property": ["Our DFT code, r²SCAN single point (9 atoms, 80 k-points): 3 s on 4 vCPUs (AMD EPYC 9R45).", "Our DFT code, HSE06 single point with band energies (9 atoms, 80 k-points, bands at 1 k-point): 21 s on 16 vCPUs (AMD EPYC).", "Our DFT code, r²SCAN single point with band energies (9 atoms, 150 k-points, bands at 4 k-points): 7 s on 4 vCPUs (AMD EPYC).", "Our DFT code, r²SCAN DFPT Γ-point phonons, permittivity and Born charges with their ground state (9 atoms, 5×5×5 k-mesh, further k-points of its own for the field's response): 19 s on 16 vCPUs (AMD EPYC).", "pydefect, finite-size charge corrections, 14 runs: 2 to 3 s each on 4 vCPUs, summing to 35 s.", "Its runs, timed or not, include those on the perfect crystal, and any on an element, but not those behind its hull of competing phases."]}}